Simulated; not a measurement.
{"formula": "AgC12N2H8Cl", "space_group": "C2", "property": "Bader charges", "method": {"name": "r²SCAN+rVV10, with Bader's analysis of the density", "program": "our DFT code", "known_error": "In our tests on over 100 crystals, our DFT code's and VASP's mean charges of an element differed by 0.01 e in the median, and by about 0.3 e at most, in perchlorates, where our DFT code's match a calculation with all the electrons."}, "notes": ["Sites are numbered by element in the order of the structure's list, and are given only where an element's atoms differ by 0.05 e or more.", "A Bader charge is not an oxidation state: in a salt it's usually smaller, and in an alloy it also counts how the atoms share the space.", "Our own script averages the atoms' charges, and gives any maximum of the density on a bond between two like atoms of a non-metal or metalloid to those atoms.", "The remaining notes are on the crystal's structure and ground state.", "r²SCAN+rVV10 puts Cu's and Ag's filled d levels too high, so such a compound's gap is typically 0.6 to 1.1 eV too narrow, and can close."], "values": {"mean_charges_e": {"Ag": 0.59, "C": 0.17, "N": -1.3, "H": 0.08, "Cl": -0.66}, "charges_of_unlike_sites_e": {"C1": -0.04, "C2": 0.54, "C3": -0.01, "C4": 0.58, "C5": -0.04, "C6": -0.03}, "mean_basin_volumes_Å3": {"Ag": 22.1, "C": 9.9, "N": 13.2, "H": 6.3, "Cl": 31.6}}, "structure": {"cell": {"a": 12.136, "b": 10.078, "c": 4.309, "beta": 108.64}, "sites": [["Ag", "2a", 0, 0.0021, 0], ["C", "4c", 0.0444, 0.4481, 0.9359], ["C", "4c", 0.0478, 0.6923, 0.9346], ["C", "4c", 0.093, 0.5696, 0.8697], ["C", "4c", 0.1775, 0.8098, 0.7527], ["C", "4c", 0.1861, 0.5736, 0.7424], ["C", "4c", 0.2284, 0.6941, 0.6807], ["N", "4c", 0.0918, 0.8095, 0.8802], ["H", "4c", 0.0784, 0.355, 0.8783], ["H", "4c", 0.2078, 0.9071, 0.7074], ["H", "4c", 0.1999, 0.1998, 0.4181], ["H", "4c", 0.2235, 0.4812, 0.6939], ["Cl", "2b", 0, 0.1342, 0.5]], "relaxed_in": "r²SCAN+rVV10", "starting_structure": "a measured one from the Crystallography Open Database"}, "ground_state": {"method": "r²SCAN+rVV10", "program": "our DFT code", "energy_above_hull_meV_per_atom": 221, "magnetic_order": "none"}, "notes_on_the_results": {"notes": ["The remaining notes are on the crystal's structure and ground state.", "Its volume ends 6% smaller than in the measured structure from which it began. The calculation leaves out thermal and zero-point expansion."]}, "run_times": {"this_property": ["Our DFT code, r²SCAN+rVV10 single point with Bader charges (24 atoms, 160 k-points): 17 s on 16 vCPUs (AMD EPYC)."]}}